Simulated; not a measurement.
{"formula": "K6OI2Cl2", "space_group": "C2/m", "property": "refractive index and optical absorption", "method": {"name": "r²SCAN+rVV10 by independent particles, moved to HSE06's gap, without excitons, local fields, phonons or spin–orbit coupling", "program": "dft", "known_error": "In our tests on 54 crystals with direct gaps over 1.2 eV, it missed the refractive index measured below the gap by 3% on average, while Abbe numbers were about a quarter too high, and absorption near the edge was often only half the measured."}, "notes": ["If p, d or f levels of I form a band edge, spin–orbit coupling mixes them, which can brighten a weak or forbidden transition, though not one that parity forbids, and can shrink the spread between polarisations.", "The onsets share the error of HSE06's gap. In our tests on 150 semiconductors to which it gave 1 to 4 eV, HSE06 missed the measured gap by 0.3 eV on average, and was up to about 1 eV too narrow in ionic ones.", "The remaining notes are on the crystal's structure and ground state.", "The gap in r²SCAN+rVV10 is typically 20 to 30% too narrow, by our tests."], "structure": {"cell": {"a": 7.857, "b": 12.912, "c": 8.231, "beta": 109.09}, "sites": [["K", "4i", 0.2069, 0, 0.8091], ["K", "8j", 0.2064, 0.1485, 0.1884], ["O", "2a", 0, 0, 0], ["I", "4h", 0, 0.1825, 0.5], ["Cl", "4g", 0, 0.3405, 0]], "relaxed_in": "r²SCAN+rVV10", "starting_structure": "a calculated one from the Alexandria database"}, "values": {"refractive_index_at_long_wavelengths": 1.6, "electronic_permittivity": 2.55, "refractive_index_at_589_nm": 1.63, "birefringence_at_long_wavelengths": 0.005, "birefringence_at_589_nm": 0.007, "abbe_number": 24, "onset_of_direct_absorption_at_1_per_μm_eV": 3.13, "onset_above_band_gap_eV": 0.12, "onset_of_direct_absorption_at_10_per_μm_eV": 4.93, "direct_absorption_at_589_nm_per_μm": 0, "efficiency_of_an_ideal_solar_cell_0.5_μm_thick_by_direct_absorption_percent": 3.0}, "ground_state": {"method": "r²SCAN+rVV10", "program": "dft", "energy_above_hull_meV_per_atom": 63, "magnetic_order": "none"}, "notes_on_the_results": {"notes": ["Every transition is moved up by 0.97 eV, which makes the least direct gap 3.00 eV, as in HSE06. That is also its band gap.", "The transition across r²SCAN+rVV10's least direct gap, at Γ, is weak: its Kane energy 2|p|²/m is 0.14 eV, as a mean over polarisations. The first transition at that point whose mean Kane energy is 1 eV or more lies 2.11 eV higher.", "Some polarisation reaches 1 per μm at 3.06 eV, and at 3.20 eV all of them do, a spread of 0.14 eV. The first polarisation lies at 16° from c and the last along b, 90° apart.", "Up to 10 eV, the mean ε₂, smoothed by 0.1 eV, has peaks of 0.25 at 3.8 eV, 0.81 at 5.4 eV, 3.0 at 8.2 eV and 3.4 at 9.8 eV.", "Sunlight (AM1.5G) offers 1.8 mA/cm² above the band gap of 3.00 eV, of which a film 500 nm thick on a mirror, with no reflection at its front, absorbs 1.2. With only the radiative loss of a perfect absorber with that gap, a film's efficiency would be 3.0%."]}, "run_times": {"this_property": ["HSE06 single point with band energies (11 atoms, 3×3×3 k-mesh, bands at 6 k-points): 15 s on 16 vCPUs (Intel Xeon).", "r²SCAN+rVV10 single point with independent-particle optics (11 atoms, 45 k-points, 122 bands, k·p interpolation between the k-points): 52 s on 4 vCPUs (Intel Xeon).", "r²SCAN+rVV10 single point with independent-particle optics (11 atoms, 45 k-points, 1 k-point for the optics, 23 empty bands): 31 s on 4 vCPUs (Intel Xeon).", "Together these used 9.5 vCPU-minutes."]}}